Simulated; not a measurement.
{"formula": "Li3BiS3", "space_group": "R-3", "property": "electric field gradients and quadrupole couplings", "method": {"name": "r²SCAN", "program": "dft", "known_error": "In our tests on 74 crystals, 83 quadrupole couplings of various elements lay typically 10% from the measured ones, and within 25% four times in five, though small ones can be far off."}, "notes": ["The gradients are for atoms at rest. Vzz is the tensor's principal value of largest size. A coupling is the size of eQVzz/h, for the isotope's tabulated quadrupole moment Q (Stone, IAEA, INDC(NDS)-0833, 2021, and for Bi arXiv:2503.19488). The gradients are calculated with harder PAW data than usual, which can change the gradients at elements other than Bi by about a tenth.", "Spin–orbit coupling is left out, which can move the gradients at and beside Bi. In our tests it moved some heavy elements' by next to nothing, and Bi's in Bi₂Se₃ by over half.", "The remaining notes are on the crystal's structure and ground state.", "Without spin–orbit coupling, the gap in r²SCAN of a compound of Pb, Bi or Po can be far wider than the real one, as it is in PbTe and Bi₂Te₃.", "With spin–orbit coupling a gap in r²SCAN is usually too narrow, so it needn't be nearer the real one than the gap without."], "structure": {"cell": {"a": 7.091, "c": 19.706}, "sites": [["Li", "18f", 0.012, 0.3057, 0.1205], ["Bi", "6c", 0, 0, 0.3284], ["S", "18f", 0.0097, 0.3682, 0.913]], "relaxed_in": "r²SCAN", "starting_structure": "a calculated one from the Materials Project"}, "values": {"sites": {"Li": {"Vzz_1e21_V_per_m2": -0.032, "asymmetry": 0.71, "isotope": "7Li", "quadrupole_coupling_size_MHz": 0.031, "highest_NQR_line_MHz": 0.017}, "Bi": {"Vzz_1e21_V_per_m2": -2.19, "asymmetry": 0.0, "Vzz_axis": "along c", "isotope": "209Bi", "quadrupole_coupling_size_MHz": 22.4, "highest_NQR_line_MHz": 3.73}, "S": {"Vzz_1e21_V_per_m2": -5.88, "asymmetry": 0.61, "isotope": "33S", "quadrupole_coupling_size_MHz": 9.86, "highest_NQR_line_MHz": 5.22}}}, "ground_state": {"method": "r²SCAN", "program": "dft", "energy_above_hull_meV_per_atom": 31, "magnetic_order": "none"}, "notes_on_the_results": {"notes": ["By Löwdin's projections, Bi's p orbital along the axis of Vzz holds 0.71 electrons, and the two across it 0.71 each on average. These counts move charge from anions to cations, so they compare only between sites with like neighbours, and to about 0.03 electron. In our tests an imbalance of under 0.2 electron followed the gradient poorly."]}, "run_times": {"this_property": ["r²SCAN single point with electric field gradients (14 atoms, 162 k-points, 800 eV cutoff): 29 s on 4 vCPUs (Intel Xeon).", "r²SCAN single point (14 atoms, 162 k-points): 25 s on 4 vCPUs (Intel Xeon).", "Together these used 3.6 vCPU-minutes."]}}